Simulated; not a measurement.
{"formula": "Ba2PdO3", "space_group": "Immm", "property": "dielectric response", "method": {"name": "r²SCAN perturbation theory, at 0 K", "program": "dft", "known_error": "In our tests against measurements, in r²SCAN, electronic permittivities over 5, in transition metals' compounds, were typically 16% too high (12 crystals)."}, "notes": ["The indices and the reflectance, at normal incidence, hold well below the gap and above the vibrations, and the polarisability is by Clausius and Mossotti's relation. A single permittivity is a mean over directions, and the single index and the reflectance follow from the mean electronic permittivity. The principal indices are listed lowest first, and the birefringence is their spread.", "Tensors have x along a and y in the plane of a and b, and a Born tensor is that of the atom at its site's listed position, with a row for each direction of the field. An element's sites are numbered in the structure's order.", "The listed frequencies are harmonic, at Γ and transverse, with each degenerate set given once. Stability away from Γ wasn't calculated."], "caution": "Some of these results are doubtful; see the notes after them.", "structure": {"cell": {"a": 3.847, "b": 4.102, "c": 13.313}, "sites": [["Ba", "4i", 0, 0, 0.3546], ["Pd", "2a", 0, 0, 0], ["O", "2d", 0.5, 0, 0.5], ["O", "4i", 0, 0, 0.1546]], "relaxed_in": "r²SCAN", "starting_structure": "a measured one from the Crystallography Open Database"}, "values": {"static_permittivity": null, "electronic_permittivity": 5.36, "ionic_permittivity": null, "refractive_index": 2.31, "principal_refractive_indices": [2.134, 2.358, 2.442], "birefringence": 0.308, "reflectance_below_the_gap": 0.157, "electronic_polarisability_Å3_per_formula_unit": 14.9, "static_permittivity_tensor": null, "electronic_permittivity_tensor": [[4.55, 0, 0], [0, 5.96, 0], [0, 0, 5.56]], "born_charges_e": [{"site": "Ba", "mean": 2.84, "tensor": [[3.01, 0, 0], [0, 2.56, 0], [0, 0, 2.95]]}, {"site": "Pd", "mean": 1.58, "tensor": [[-0.74, 0, 0], [0, 3.05, 0], [0, 0, 2.44]]}, {"site": "O1", "mean": -2.53, "tensor": [[-1.55, 0, 0], [0, -4.47, 0], [0, 0, -1.56]]}, {"site": "O2", "mean": -2.37, "tensor": [[-1.87, 0, 0], [0, -1.85, 0], [0, 0, -3.39]]}], "infrared_active_frequencies_cm-1": [9, 120, 146, 169, 221, 245, 312, 422, 504], "permittivity_that_each_adds": null, "other_optical_frequencies_cm-1": [88, 90, 153, 168, 254, 492], "highest_polar_longitudinal_frequency_cm-1": 616}, "ground_state": {"method": "r²SCAN", "program": "dft", "energy_above_hull_meV_per_atom": 0, "magnetic_order": "none"}, "notes_on_the_results": {"notes": ["The least direct gap is only 0.81 eV in r²SCAN, whose gaps are usually too narrow, so the electronic permittivity and the figures that follow from it may be too large. In our tests r²SCAN's ε∞ was 7% above measurement in GaAs, but 29% in Cu₂O, whose band edge has d states.", "The static permittivity is too unsure to count as a result. A polar vibration, at 9 cm⁻¹, is too near zero to tell whether the crystal would distort, since for such a vibration a real frequency under 23 cm⁻¹ can't be told from an imaginary one. As calculated, the static permittivity would be 111 along a, 16.2 along b and 16.0 along c, with a mean of 47.9. The polar vibrations' mean frequency, weighted by what each adds and taken over inverse squares, is only roughly 10 cm⁻¹.", "The lowest optical vibration's kinetic energy is 46% Pd, 40% O and 14% Ba, and the highest one's 85% O and 15% Pd.", "With so narrow a gap the electronic permittivity can be far off.", "The structure's symmetry forbids piezoelectricity.", "The remaining notes are on the crystal's structure and ground state.", "In r²SCAN, a gap as narrow as this crystal's is often half the real one, or less."]}, "run_times": {"this_property": ["r²SCAN DFPT Γ-point phonons, permittivity and Born charges with their ground state (6 atoms, 240 k-points, 960-point k-mesh for the density and further k-points of its own for the field's response): 62 s on 16 vCPUs (AMD EPYC).", "r²SCAN DFPT Γ-point phonons with their ground state (6 atoms, 972 k-points): 47 s on 16 vCPUs (AMD EPYC).", "Together these used 29 vCPU-minutes."]}}